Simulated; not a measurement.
{"formula": "Sc3HfAl4", "space_group": "Pmma", "property": "Bader charges", "method": {"name": "r²SCAN, with Bader's analysis of the density", "program": "our DFT code", "known_error": "In our tests on over 100 crystals, our DFT code's and VASP's mean charges of an element differed by 0.01 e in the median, and by about 0.3 e at most, in perchlorates, where our DFT code's match a calculation with all the electrons."}, "notes": ["Sites are numbered by element in the order of the structure's list, and are given only where an element's atoms differ by 0.05 e or more.", "A Bader charge is not an oxidation state: in a salt it's usually smaller, and in an alloy it also counts how the atoms share the space.", "Our own script averages the atoms' charges, and gives any maximum of the density on a bond between two like atoms of a non-metal or metalloid to those atoms.", "Electrons between the atoms, as in an electride, count as an atom's unless the density has a maximum there.", "The values leave out spin–orbit coupling."], "caution": "The crystal's structure or ground state is in some doubt; see the notes after the results.", "values": {"mean_charges_e": {"Sc": 1.27, "Hf": 0.45, "Al": -1.06}, "charges_of_unlike_sites_e": {"Al1": -0.98, "Al2": -1.15}, "mean_basin_volumes_Å3": {"Sc": 12.5, "Hf": 20.1, "Al": 23.7}}, "structure": {"cell": {"a": 9.72, "b": 6.155, "c": 5.098}, "sites": [["Sc", "2a", 0, 0, 0], ["Sc", "2e", 0.25, 0, 0.3674], ["Sc", "2f", 0.25, 0.5, 0.3625], ["Hf", "2b", 0, 0.5, 0], ["Al", "4h", 0, 0.2542, 0.5], ["Al", "4k", 0.25, 0.2544, 0.8528]], "relaxed_in": "r²SCAN", "starting_structure": "a calculated one from the Alexandria database"}, "ground_state": {"method": "r²SCAN", "program": "our DFT code", "energy_above_hull_meV_per_atom": 49, "magnetic_order": "antiferromagnetic", "kind_of_order_is_decided_in_this_method": false}, "notes_on_the_results": {"notes": ["The remaining notes are on the crystal's structure and ground state.", "The magnetic order is undecided, since the lowest states are too close to rank with confidence. DFT often gives a metal weak moments that the real one lacks, so this one's may not be real."]}, "run_times": {"this_property": ["Our DFT code, r²SCAN single point with Bader charges (32 atoms, 160 k-points, spin-polarised): 2.4 min on 32 vCPUs (AMD EPYC)."]}}